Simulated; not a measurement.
{"formula": "La4SnSi3", "space_group": "Cm", "property": "electric field gradients and quadrupole couplings", "method": {"name": "r²SCAN", "program": "dft", "known_error": "In our tests on 74 crystals, none a known magnet or with a U, 83 quadrupole couplings lay typically 10% from the measured ones, but small ones can be far off, and in four salts with nearly degenerate d orbitals Fe's Mössbauer splittings were mostly 1.6 to 3 times too large."}, "notes": ["The gradients are for atoms at rest. Vzz is the tensor's principal value of largest size. A coupling is the size of eQVzz/h, for the isotope's tabulated quadrupole moment Q (Stone, IAEA, INDC(NDS)-0833, 2021). A site's number counts its element's sites in the structure's order.", "Spin–orbit coupling is left out, which can move the gradients at and beside Sn. In our tests it moved some heavy elements' by next to nothing, and Bi's in Bi₂Se₃ by over half.", "The gradients are those of the magnetic state, whose order, uneven filling of the orbitals or slight distortion can give a site a gradient or an asymmetry that the structure's symmetry forbids. Where it makes a site's atoms differ, the largest is given. An NQR line leaves out the hyperfine field of that order, which would split it."], "caution": "Some of these results are doubtful; see the notes after them.", "values": {"sites": {"La1": {"Vzz_1e21_V_per_m2": 9.76, "asymmetry": 0.4, "Vzz_axis": "along a", "isotope": "139La", "quadrupole_coupling_size_MHz": 48.6, "highest_NQR_line_MHz": 10.2}, "La2": {"Vzz_1e21_V_per_m2": 9.85, "asymmetry": 0.06, "Vzz_axis": "along a", "isotope": "139La", "quadrupole_coupling_size_MHz": 49.1, "highest_NQR_line_MHz": 10.5}, "La3": {"Vzz_1e21_V_per_m2": 3.07, "asymmetry": 0.82, "Vzz_axis": "along b", "isotope": "139La", "quadrupole_coupling_size_MHz": 15.3, "highest_NQR_line_MHz": 3.04}, "La4": {"Vzz_1e21_V_per_m2": 3.68, "asymmetry": 0.46, "Vzz_axis": "along b", "isotope": "139La", "quadrupole_coupling_size_MHz": 18.3, "highest_NQR_line_MHz": 3.84}, "Sn": {"Vzz_1e21_V_per_m2": -16.2, "asymmetry": 0.61}, "Si1": {"Vzz_1e21_V_per_m2": -3.72, "asymmetry": 0.49}, "Si2": {"Vzz_1e21_V_per_m2": -3.41, "asymmetry": 0.86}, "Si3": {"Vzz_1e21_V_per_m2": -3.69, "asymmetry": 0.58}}}, "structure": {"cell": {"a": 13.804, "b": 4.67, "c": 6.811, "beta": 90.59}, "sites": [["La", "2a", 0, 0, 0], ["La", "2a", 0.1006, 0, 0.5064], ["La", "2a", 0.2676, 0, -0.0014], ["La", "2a", 0.8189, 0, 0.5264], ["Sn", "2a", 0.4484, 0, 0.3161], ["Si", "2a", 0.4553, 0, 0.7134], ["Si", "2a", 0.6361, 0, 0.8225], ["Si", "2a", 0.6461, 0, 0.1888]], "relaxed_in": "r²SCAN", "starting_structure": "a calculated one from the Open Quantum Materials Database"}, "ground_state": {"method": "r²SCAN", "program": "dft", "energy_above_hull_meV_per_atom": 29, "magnetic_order": "antiferromagnetic"}, "notes_on_the_results": {"notes": ["At Sn, Si1, Si2 and Si3, a coarser mesh of k-points may change the gradient by up to a quarter, or by 0.04 × 10²¹ V/m² where it is small.", "Where the asymmetry is near 1, Vzz's sign and axis say little.", "The remaining notes are on the crystal's structure and ground state.", "Each spin is spread over several atoms or lies between them. The spin density's absolute value adds up to 0.94 μB per formula unit, and the moments within atomic spheres, without their signs, to 0.30. The state that counts as parallel spins has a net moment of 0.69 μB per formula unit. DFT often gives a metal weak moments that the real one lacks, so this one's may not be real.", "Another opposed order of its spins, which wasn't relaxed, may lie as low, and would have somewhat different moments and bands."]}, "run_times": {"this_property": ["r²SCAN single point with electric field gradients (16 atoms, 540 k-points, spin-polarised): 20 min on 16 vCPUs (Intel Xeon).", "r²SCAN single point with electric field gradients (16 atoms, 216 k-points, spin-polarised): 15 min on 4 vCPUs (Intel Xeon).", "Together these used 6.4 vCPU-hours."]}}